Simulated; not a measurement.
{"material": "Fd-3m TiW(110) [bcc (110)] on Pm-3m TiRe(110)", "family": "joints between two conductors", "design": {"substrate": "TiRe", "film": "TiW", "fit": 1}, "method": "One abrupt interface between two stoichiometric slabs in vacuum, at 0 K, with the film strained to the substrate. Indices are on the axes of each space group's standard setting. Each crystal was relaxed beforehand in r²SCAN+rVV10 in VASP. The learned potential PET-MAD ranked its faces and endings, and with D3 chose the arrangement, and but for magnetic metals and some other magnets set the film's thinning and inner displacements and each slab's far face, which DFT holds as they are. r²SCAN+rVV10 in our DFT code (PAW, 480 eV, dipole correction) relaxed up to 6 Å on each side of the interface, and the same atoms of each slab alone, for up to three pairs of endings. The values are those of the pair with the highest work of separation less the cost of its two cuts, which is the potential's less what the bare slabs gain in DFT.", "check_against_measurements": {"summary": "The works were compared with published values for 30 pairs. The 6 pairs of solid elements, whose values rest on estimated surface energies, were 0.27 J/m² off (root mean square), but the 24 of a metal on a carbide, nitride or boride, mostly measured as liquid drops and then raised by 28% (the median by which the solid metals' calculated surface energies exceed their liquids' measured surface tensions), were 1.3 J/m² too high on average, and their differences hardly beat predicting none (1.15 against 1.26 J/m²). The work functions of 41 faces, nearly all of elements, were 0.31 eV off, and 0.11 eV too low on average. Works between other compounds, and the distance, are unchecked. About a fifth of the library was added after this comparison: most of its magnets, ordered alloys and semimetals, every crystal of over 24 atoms, and those with Pr, Nd or a noble gas.", "properties": {"work of separation": {"bar": "missed, with an error in a change of 1.18 J/m², against a bar of 0.45 and 1.44 for predicting no change", "least_change_taken_as_resolved": "1.45 J/m²"}, "contact potential": {"bar": "missed, with an error in a change of 0.41 eV, against a bar of 0.30 and 0.82 for predicting no change", "least_change_taken_as_resolved": "0.45 eV"}}}, "warnings": ["TiW is a small ordered cell, which stands for a crystal whose mixed atoms are usually disordered.", "Nothing tests how far the two crystals would react in time, or whether this interface could be grown. Other faces, endings or oxygen contents can give very different values."], "substrate": {"formula": "TiRe", "space_group": "Pm-3m", "lattice_lengths_A": [3.097, 3.097, 3.097], "face": "(110)", "cells_in_the_ending": 1, "outer_planes_before_relaxing": "TiRe, TiRe at 2.2 Å", "on_the_relaxed_bare_face": "each element's outermost atom lies at a depth of 0.0 Å for Re and 0.0 Å for Ti", "bare_work_function_eV": 4.79}, "film": {"formula": "TiW", "space_group": "Fd-3m", "lattice_lengths_A": [6.341, 6.341, 6.341], "face": "(110)", "cells_in_the_ending": 1, "outer_planes_before_relaxing": "Ti₂W₂, Ti₂W₂ at 2.2 Å", "on_the_relaxed_bare_face": "each element's outermost atom lies at a depth of 0.0 Å for Ti and 0.2 Å for W", "note": "The lattice lengths are the unstrained crystal's, and the bare levels the strained film's.", "bare_work_function_eV": 4.7}, "fit": "1 cell of TiW(110) on 2 of TiRe(110), with [1-10] along [1-10], in 27.1 Å² and 48 atoms; the film is strained by −2.3% and −2.3% in the plane and +2.7% along its normal", "values": {"work_of_separation_J_per_m2": 6.18, "shortest_distance_across_A": 2.59, "contact_potential_eV": -0.1}, "standard_errors": {}, "definitions": {"work_of_separation_J_per_m2": "The energy to part the interface into two relaxed slabs, with the film still strained.", "shortest_distance_across_A": "The shortest distance between an atom of the substrate and one of the film.", "contact_potential_eV": "The film's work function less the substrate's, on the bare faces that join."}, "search": ["the learned potential PET-MAD, with D3's dispersion, relaxed 32 placings, and has a work of separation of 6.98 J/m² for this one", "TiRe ends, before relaxing and in one cell of its face, in TiRe, TiRe at 2.2 Å", "TiW ends, before relaxing and in one cell of its face, in Ti₂W₂, Ti₂W₂ at 2.2 Å", "TiW's indices are on its ordered cell's axes, and its (110) is the (110) face of its parent bcc"], "other_endings": [], "bonding": "shortest distance across 2.59 Å (Ti–Re, the film's atom first); contacts within 1.17 times their covalent radii and 0.7 Å of both atoms' shortest: Ti–Re 14.7 per nm² at 2.59–3.11 Å, W–Re 14.7 per nm² at 2.64–3.17 Å, Ti–Ti 14.7 per nm² at 2.81–3.10 Å, W–Ti 14.7 per nm² at 2.82–3.16 Å", "structure": {"cell_A": [[0.0, 4.38, 0.0], [-6.194, 0.0, 0.0], [0.0, 0.0, 38.4]], "symbols": "Ti Re Ti Re Ti Re Ti Re Ti Re Ti Re Ti Re Ti Re Ti Re Ti Re Ti Re Ti Re Ti Ti W W Ti Ti W W Ti Ti W W Ti Ti W W Ti Ti W W Ti Ti W W", "substrate_atoms": 24, "positions_from_the_learned_potential_A": [[-3.1, 2.19, 6.88], [-1.55, 4.37, 6.96], [-3.09, 4.38, 9.08], [-1.55, 2.19, 9.02], [-3.1, 2.19, 11.23], [-1.55, 4.38, 11.24], [-3.1, 0.0, 13.42], [-1.55, 2.19, 13.41], [-3.1, 2.19, 15.6], [-1.55, 0.0, 15.6], [-3.08, 0.0, 17.74], [-1.55, 2.19, 17.84], [-6.19, 2.19, 6.88], [-4.64, 4.37, 6.96], [-6.19, 4.38, 9.08], [-4.64, 2.19, 9.02], [-0.0, 2.19, 11.23], [-4.64, 4.38, 11.24], [-6.19, 0.0, 13.42], [-4.64, 2.19, 13.41], [-6.19, 2.19, 15.59], [-4.64, 0.0, 15.61], [-0.02, 0.01, 17.73], [-4.63, 2.19, 17.88], [-1.54, 2.19, 31.52], [-3.12, 0.0, 31.51], [-0.01, 0.0, 31.32], [-4.65, 2.19, 31.32], [-4.64, 0.01, 29.17], [-0.01, 2.2, 29.17], [-3.09, 2.2, 29.21], [-1.56, 0.01, 29.21], [-1.56, 2.2, 26.9], [-3.1, 0.01, 26.9], [-0.01, 0.01, 26.9], [-4.65, 2.2, 26.9], [-4.65, 0.01, 24.6], [-6.19, 2.2, 24.61], [-3.1, 2.2, 24.62], [-1.55, 0.01, 24.61], [-1.55, 2.2, 22.3], [-3.09, 0.01, 22.34], [-0.0, 0.01, 22.33], [-4.65, 2.19, 22.32], [-4.64, 0.0, 20.06], [-0.01, 2.19, 19.95], [-3.08, 2.2, 20.01], [-1.56, 0.01, 20.11]], "relaxed_positions_A": [[-3.1, 2.19, 6.88], [-1.55, 4.37, 6.96], [-3.09, 4.38, 9.08], [-1.55, 2.19, 9.02], [-3.1, 2.19, 11.23], [-1.55, 4.38, 11.24], [-3.1, 0.0, 13.43], [-1.55, 2.19, 13.41], [-3.1, 2.19, 15.6], [-1.55, 0.0, 15.59], [-3.09, 0.0, 17.73], [-1.55, 2.19, 17.83], [-6.19, 2.19, 6.88], [-4.64, 4.37, 6.96], [-6.19, 4.38, 9.08], [-4.64, 2.19, 9.02], [-0.0, 2.19, 11.23], [-4.64, 4.38, 11.24], [-6.19, 0.0, 13.42], [-4.65, 2.19, 13.41], [-6.19, 2.19, 15.6], [-4.65, 0.0, 15.61], [-0.02, 0.0, 17.74], [-4.63, 2.19, 17.87], [-1.53, 2.19, 31.54], [-3.11, -0.0, 31.54], [-0.0, -0.0, 31.34], [-4.64, 2.19, 31.34], [-4.64, 0.0, 29.19], [-0.01, 2.19, 29.19], [-3.09, 2.19, 29.23], [-1.56, 0.0, 29.23], [-1.55, 2.19, 26.93], [-3.09, 0.0, 26.93], [-0.0, 0.01, 26.92], [-4.64, 2.19, 26.93], [-4.64, 0.01, 24.61], [-6.18, 2.2, 24.62], [-3.1, 2.19, 24.63], [-1.55, 0.01, 24.63], [-1.55, 2.19, 22.3], [-3.11, 0.01, 22.36], [-0.0, 0.01, 22.34], [-4.66, 2.19, 22.31], [-4.64, 0.0, 20.08], [-0.01, 2.19, 19.92], [-3.09, 2.19, 20.01], [-1.58, 0.0, 20.11]], "largest_force_eV_per_A": 0.058}, "run_times": ["structure search with the learned potential PET-MAD and D3 (48 atoms): 108 s on 16 vCPUs (AMD EPYC).", "r²SCAN+rVV10 relaxation of a slab in our DFT code, 3 runs (24 to 48 atoms): 39 to 67 s each on 16 vCPUs (AMD EPYC).", "r²SCAN+rVV10 single point of a slab in our DFT code, 3 runs (24 to 48 atoms): 24 to 114 s each on 16 vCPUs (AMD EPYC)."]}